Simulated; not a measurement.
{"formula": "Pr3IrO7", "space_group": "Cmcm", "property": "band gap", "method": {"name": "HSE06, without phonons or spin–orbit coupling", "program": "our DFT code", "known_error": "In our one test on a magnet of a 4d or 5d metal HSE06's gap was about 2 eV wider than the measured one, and in 44 magnetic insulators of 3d metals it missed by 0.7 eV on average."}, "notes": ["Whether the gap is direct is judged in the zone of the magnetic cell, which is twice as large as the crystal's primitive cell and folds its bands.", "Real 4f levels can lie within the gap, and absorb light below it.", "Spin–orbit coupling, which is left out, may change this gap.", "An atomic sphere holds only a third to three quarters of a 4d or 5d ion's spin.", "The remaining notes are on the crystal's structure and ground state.", "A real form can lie above another if it is made at high pressure or temperature. DFT can also misrank two forms, as r²SCAN puts rutile above anatase, and hcp Co above bcc.", "Pr is calculated as trivalent, with its 4f electrons held in the core, so their moment and levels are left out. Its PAW file is pslibrary's, regenerated with an added f projector that was set by agreement with VASP.", "Pr's filled 4f level can really lie above the anions' bands, and narrow the gap greatly. Pr₂O₃'s measured optical gap is 3.9 eV (quoted by Boust et al., arXiv:2110.00400), while in our test HSE06 gave 5.3 with Pr's 4f shell frozen.", "The ground state's values with spin–orbit coupling are our DFT code's without it, plus the changes that VASP finds in r²SCAN, since our DFT code can't add it with our PAW files that hold 4f electrons in the core.", "The magnetic orders were compared without spin–orbit coupling, which is strong on Ir, and can change which is lowest.", "r²SCAN can choose the wrong magnetic order, or give one to a crystal that really has none."], "caution": "Some of these results are doubtful; see the notes after them.", "values": {"band_gap_eV": 1.37, "gap_type": "direct", "least_direct_gap_eV": 1.37, "band_gap_with_spin_orbit_eV": null, "sizes_of_the_largest_moments_within_atomic_spheres_μB": {"Ir": 0.92, "O": 0.13}}, "structure": {"cell": {"a": 11.129, "b": 7.445, "c": 7.567}, "sites": [["Pr", "4a", 0, 0, 0], ["Pr", "8g", 0.2204, 0.3112, 0.25], ["Ir", "4b", 0, 0.5, 0], ["O", "4c", 0, 0.4098, 0.25], ["O", "8g", 0.131, 0.0278, 0.25], ["O", "16h", 0.1254, 0.3184, 0.541]], "relaxed_in": "r²SCAN", "starting_structure": "a calculated one from the Materials Project"}, "measured": ["The measured optical gap is about 0.5 eV, at room temperature, from the optical conductivity, on a single crystal, taken here to be of the form with space group Cmcm (Kumar et al., arXiv:2210.10496, 2022). The calculation holds the 4f electrons of Pr in the core, and so leaves out their levels, which may set a measured gap.", "A measured optical gap includes the effect of vibrations, which usually narrow it, by as much as 1 eV in the widest gaps. The exciton's binding lowers it too, and only some calculations include that. It can lie above a calculated one where the gap is indirect or forbidden, or where it is read from a Tauc plot, which depends on the kind of transition that is assumed."], "ground_state": {"method": "r²SCAN", "program": "our DFT code", "energy_above_hull_meV_per_atom": 6, "band_gap_eV": 0.24, "band_gap_with_spin_orbit_eV": 0.33, "magnetic_order_without_4f_moments": "antiferromagnetic"}, "notes_on_the_results": {"notes": ["HSE06 can hold up moments and open a false gap in a compound of a 4d or 5d metal that is really a metal, as many ruthenates and molybdates are.", "HSE06 with spin–orbit coupling isn't set up here for magnets. The change that the coupling makes in VASP's r²SCAN would leave a gap of 1.46 eV, but what it does to this partly filled shell there needn't hold in HSE06.", "The remaining notes are on the crystal's structure and ground state.", "The crystal lies 6 meV per atom above another structure of this formula, one built by analogy with a form of Pr₃MoO₇, in space group P2_12_12_1.", "The ground state's band edges weren't searched for again with spin–orbit coupling, so its gap with that may be too wide.", "By the formula's charges, its Ir has four 5d electrons, and in an octahedron spin–orbit coupling usually leaves such an ion with no moment (J = 0). So the real crystal may well have no moments on Ir, and no order of them. In our tests K₂OsBr₆ and Ba₂YIrO₆ kept their moments even with the coupling, though both are really non-magnetic (Warzanowski et al., doi:10.1103/PhysRevB.108.125120, 2023; and Hammerath et al., arXiv:1707.06027, 2017)."]}, "run_times": {"this_property": ["Our DFT code, HSE06 single point with band energies, 3 runs (44 atoms, 12 k-points, spin-polarised): from 18 min (bands at 8 k-points) to 20 min (bands at 9 k-points) on 32 vCPUs (AMD EPYC), summing to 57 min."]}}